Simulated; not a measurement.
{"formula": "GaAl4Sb5", "space_group": "Imm2", "property": "point defect", "of": {"defect": "Sb vacancy", "site": ["Sb", "2b", 0, 0.5, 0.7476]}, "method": {"name": "HSE06 supercell at one k-point, with the atoms held where r²SCAN+rVV10 left them after a search in PBEsol, and corrected for its size", "program": "VASP 6.6.1, with our DFT code for the band gap and the permittivities, and pydefect 0.10.1 for the correction", "known_error": "Seven anion vacancies' levels were 0.5 eV from measured ones on average."}, "notes": ["Charges from +3 to −3 were calculated, in a supercell of 50 atoms whose images lie 10.7 Å apart. There, at one mean-value k-point, away from Γ, VASP relaxed 23 defect structures with PBEsol, and then, with r²SCAN+rVV10, the best at each charge that the defect held. A relaxation stops, often at its first step in the second functional, once it is predicted to gain under 4 meV more in the first or 8 meV in the second, and that gain is counted. One that runs out of steps may have up to 50 meV left. The size correction (after Kumagai and Oba) uses a static permittivity of 12.2 to 12.3 by axis. Of three sites it is on the one that is lowest at a charge of +3, by 0.18 and 0.32 eV in PBEsol. Its other charges were started only there, and on another site its levels may differ.", "The remaining notes are on the crystal's structure and ground state.", "The gap in r²SCAN+rVV10 is typically 20 to 30% too narrow, by our tests.", "With spin–orbit coupling a gap in r²SCAN+rVV10 is usually too narrow, so it needn't be nearer the real one than the gap without."], "caution": "Some of these results are doubtful; see the notes after them.", "values": {"host_band_gap_eV": 1.6, "stable_charges": [3, 1, -1, -3], "further_charges_may_be_stable": true, "transition_levels": [{"charges": "+3/+1", "above_valence_band_eV": 0.03, "below_conduction_band_eV": 1.57}, {"charges": "+1/-1", "above_valence_band_eV": 0.77, "below_conduction_band_eV": 0.83}, {"charges": "-1/-3", "above_valence_band_eV": 1.02, "below_conduction_band_eV": 0.58}]}, "structure": {"cell": {"a": 4.35, "b": 21.729, "c": 6.142}, "sites": [["Ga", "2a", 0, 0, 0], ["Al", "4d", 0, 0.1996, 0.0005], ["Al", "4d", 0, 0.4004, 0.0001], ["Sb", "2b", 0, 0.5, 0.7476], ["Sb", "4d", 0, 0.0994, 0.7503], ["Sb", "4d", 0, 0.2999, 0.7506]], "relaxed_in": "r²SCAN+rVV10", "starting_structure": "a calculated one from the Materials Project"}, "ground_state": {"method": "r²SCAN+rVV10", "program": "our DFT code", "energy_above_hull_meV_per_atom": 1, "magnetic_order": "none"}, "notes_on_the_results": {"notes": ["VASP then ran HSE06 on seven of the defect's structures and on the perfect cell, with the atoms held. Those are the states that were stable in r²SCAN or might become so, and the hybrid hasn't tested any other charge. The valence-band top is the perfect cell's highest level, moved by r²SCAN's step from its k-point to the true top, and the gap of 1.6 eV is HSE06's by our DFT code. These values leave out spin–orbit coupling, which narrows the ground state's gap by 0.22 eV.", "As the Fermi level rises through the gap, the defect's charge goes from +3 to +1, then −1, then −3. (+3/+1) lies 0.03 eV above the valence-band top and 1.57 eV below the conduction-band bottom. It takes more than one electron at once (negative U), and there the charge +2 lies 0.18 eV higher. (+1/−1) lies 0.77 eV above the valence-band top and 0.83 eV below the conduction-band bottom. It takes more than one electron at once, but there the charge 0 lies 0.06 eV higher, so near that a negative U isn't shown. (−1/−3) lies 1.02 eV above the valence-band top and 0.58 eV below the conduction-band bottom. It takes more than one electron at once (negative U), and there the charge −2 lies 0.11 eV higher.", "Counting from the valence-band top, the study from r²SCAN+rVV10's energies, in the same gap, has (+1/−1) at 0.61 eV; (−1/−3) at 0.96 eV.", "At a charge of +3, its 2 nearest Ga (at first 2.65 Å away) move about 0.55 Å outwards, and its 2 nearest Al (at first 2.66 Å away) move about 0.55 Å outwards. At a charge of +1, its 2 nearest Ga (at first 2.65 Å away) move about 0.35 Å outwards, and its 2 nearest Al (at first 2.66 Å away) move about 0.6 Å inwards. At a charge of −1, its 2 nearest Ga (at first 2.65 Å away) move about 0.5 Å inwards, and its 2 nearest Al (at first 2.66 Å away) move about 0.55 Å inwards. At a charge of −3, one Al atom nearby moves 2.6 Å, into the empty site, and then has 2 Ga at 2.50 Å and 1 Al at 2.55 Å.", "That near the valence-band top, and at so high a charge, (+3/+1) may not lie in the gap at all, given the error of the correction for the cell's size.", "At a charge of −3 it has in effect become Al on Sb's site beside a vacancy of Al. No barrier to that change was calculated, so a plain vacancy may persist, with other levels. Only the nearest neighbours are listed, so longer bonds may be left out."]}, "run_times": {"this_property": ["Our DFT code, r²SCAN single point, 2 runs (10 atoms): 7 s (36 k-points) and 18 s (200 k-points) on 4 vCPUs (Intel Xeon).", "Our DFT code, r²SCAN single point with band energies, 4 runs (10 atoms): from 9 s (36 k-points, bands at 10 k-points) to 20 s (36 k-points, bands at 62 k-points) on 4 vCPUs, summing to 60 s.", "Our DFT code, HSE06 single point with band energies (10 atoms, 64 k-points, bands at 3 k-points): 2.0 min on 16 vCPUs (AMD EPYC).", "Our DFT code, r²SCAN DFPT Γ-point phonons, permittivity and Born charges with their ground state (10 atoms, 64 k-points, 432-point k-mesh for the density and further k-points of its own for the field's response): 2.0 min on 16 vCPUs (AMD EPYC).", "pydefect, finite-size charge corrections, 32 runs: 2 to 3 s each on 4 vCPUs, summing to 69 s.", "Its runs, timed or not, include those on the perfect crystal, and the semilocal search for the defect's structures."]}}